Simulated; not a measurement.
{"formula": "AgAlSi2O6", "space_group": "C2/c", "property": "relaxed structure and formation energy", "method": {"name": "r²SCAN", "program": "dft", "known_error": "On oxides and halides in our tests, it missed measured formation enthalpies by 0.07 eV per atom and volumes by 1% on average. Its competing phases and elements may have used any of our builds. Put on one zero, their energies agreed within 0.13 meV per atom in nine of ten, but about one magnetic run in fifty ended in another state."}, "notes": ["The hull is built from a list of measured and predicted phases of these elements, in the same method. Most of those were relaxed by a learned potential and then loosely by DFT, which in a few left the potential's cell as it was.", "In our tests the cohesive energies of 22 transition metals missed by 0.4 eV per atom on average, and a compound carries its elements' errors in proportion.", "A label such as O1 counts that element's sites, in the structure's order.", "The formation energy is relative to fcc Ag, fcc Al, diamond Si and O₂ molecules.", "Our list of phases has no other structure of this formula, so none was compared.", "r²SCAN puts Cu's and Ag's filled d levels too high, so such a compound's gap is typically 0.8 to 1.5 eV too narrow, and can close."], "values": {"formation_energy_eV_per_atom": -2.64, "energy_above_hull_meV_per_atom": 45, "cohesive_energy_eV_per_atom": 5.92, "band_gap_eV": 2.91, "gap_is_direct": false, "least_direct_gap_eV": 3.17, "density_g_per_cm3": 3.65, "volume_Å3_per_atom": 13.07, "magnetic_order": "none", "dimensions_of_bonding": 3, "is_polar": false, "nearest_neighbours_Å": {"Si–O": 1.59, "Al–O": 1.72, "Ag–O": 2.23}, "neighbours": {"Ag": "6 O (2 at 2.23, 2 at 2.75 and 2 at 2.84 Å, the nearest two 162° apart) [2 more O at 3.06 Å]", "Al": "4 O (2 at 1.72 and 2 at 1.77 Å) [AlO₄ tetrahedron, angles 103 to 119°]", "Si": "4 O (1 at 1.59, 2 at 1.63 and 1 at 1.64 Å) [SiO₄ tetrahedron, angles 106 to 112°]", "O1": "1 Si at 1.59 Å, 1 Al at 1.72 Å (Si–O–Al 143°) and 1 Ag at 2.84 Å", "O2": "1 Si at 1.64 Å, 1 Al at 1.77 Å (Si–O–Al 145°) and 2 Ag at 2.23 and 2.75 Å", "O3": "2 Si at 1.63 Å (154° apart)"}, "shortest_distances_of_other_pairs_Å": {"Ag–Al": 3.0, "Al–Si": 3.15, "Si–Si": 3.17, "Ag–Si": 3.29, "Ag–Ag": 3.32}, "lowest_mixture_of_other_formulas": [{"formula": "SiO2", "space_group": "P3_221", "share_of_atoms": 0.6, "formation_energy_eV_per_atom": -3.021, "structure_is_from": "the Materials Project"}, {"formula": "AgAlO2", "space_group": "P6_3/mmc", "share_of_atoms": 0.4, "formation_energy_eV_per_atom": -2.182, "structure_is_from": "the Materials Project"}], "energy_above_that_mixture_meV_per_atom": 45}, "structure": {"cell": {"a": 9.943, "b": 10.891, "c": 5.254, "beta": 113.27}, "sites": [["Ag", "4e", 0, 0.093, 0.25], ["Al", "4e", 0, 0.7737, 0.25], ["Si", "8f", 0.2013, 0.4184, 0.1791], ["O", "8f", 0.0925, 0.3061, 0.0517], ["O", "8f", 0.1272, 0.125, 0.7018], ["O", "8f", 0.1775, 0.4773, 0.4426]], "relaxed_in": "r²SCAN", "before_relaxation": {"source": "a calculated one from the Alexandria database", "space_group": "C2/c", "cell": {"a": 10.304, "b": 11.106, "c": 5.375, "beta": 115.1}, "sites": [["Ag", "4e", 0, 0.1032, 0.25], ["Al", "4e", 0, 0.7705, 0.25], ["Si", "8f", 0.2096, 0.4188, 0.1678], ["O", "8f", 0.0964, 0.3103, 0.0485], ["O", "8f", 0.1228, 0.1299, 0.6989], ["O", "8f", 0.1896, 0.4862, 0.4201]]}}, "notes_on_the_results": {"notes": ["DFT reaches this structure both by itself and after a learned potential has taken the relaxation's first steps. No distortion of lower symmetry was looked for, except any that an order of spins or orbitals brings, so the crystal may be unstable against one.", "Through its 6 O, Ag shares edges with 2 Ag and 3 Al, and corners with 6 Si. Through its 4 O, Al shares edges with 3 Ag, and corners with 4 Si. Through its 4 O, Si shares corners with 3 Ag, 2 Al and 2 Si (Si–O–Si 154°).", "No moments survive from a start with parallel spins.", "The band gap is indirect, from the zone-boundary point k = (0, 1, 0) to Γ. The least direct gap lies at Γ. Here k is in the reciprocal axes of the conventional cell."]}, "run_times": {"relaxation_and_ground_state": ["The learned potential PET-MAD, first guess at the structure, which DFT may not use (20 atoms): 15 s on 4 vCPUs (AMD EPYC).", "r²SCAN single point, 2 runs (20 atoms, 36 k-points, spin-polarised): 18 to 22 s each on 4 vCPUs (AMD EPYC).", "r²SCAN single point (20 atoms, 168 k-points): 10 s on 16 vCPUs (AMD EPYC).", "r²SCAN relaxation, 2 runs (20 atoms): 8 s (36 k-points, 6 steps) and 12 s (24 k-points, 8 steps) on 16 vCPUs (AMD EPYC).", "r²SCAN single point with band energies (20 atoms, 36 k-points, bands at 79 k-points): 8 s on 16 vCPUs (AMD EPYC).", "r²SCAN single point with band energies (20 atoms, 36 k-points, bands at 10 k-points): 14 s on 4 vCPUs (AMD EPYC).", "Together these used 15 vCPU-minutes."]}}